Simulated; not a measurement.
{"formula": "SrAu4", "space_group": "C2/m", "property": "electric field gradients and quadrupole couplings", "method": {"name": "r²SCAN", "program": "dft", "known_error": "These runs use's own PAW data, which differ from the ground state's."}, "notes": ["The gradients are for atoms at rest. Vzz is the tensor's principal value of largest size. A coupling is the size of eQVzz/h, for the isotope's tabulated quadrupole moment Q (Stone, IAEA, INDC(NDS)-0833, 2021).", "Spin–orbit coupling is left out, which can move the gradients at and beside Au. In our tests it moved some heavy elements' by next to nothing, and Bi's in Bi₂Se₃ by over half."], "caution": "Some of these results are doubtful; see the notes after them.", "structure": {"cell": {"a": 5.183, "b": 8.878, "c": 5.235, "beta": 112.56}, "sites": [["Sr", "2a", 0, 0, 0], ["Au", "8j", 0.1043, 0.3408, 0.2847]], "relaxed_in": "r²SCAN", "starting_structure": "a calculated one from the Alexandria database"}, "values": {"sites": {"Sr": {"Vzz_1e21_V_per_m2": 5.16, "asymmetry": 0.82, "isotope": "87Sr", "quadrupole_coupling_size_MHz": 38.1, "highest_NQR_line_MHz": 5.98}, "Au": {"Vzz_1e21_V_per_m2": -15.9, "asymmetry": 0.52, "Vzz_axis": "at 19° to its shortest bond (to Au)", "isotope": "197Au", "quadrupole_coupling_size_MHz": 210, "highest_NQR_line_MHz": 110}}}, "ground_state": {"method": "r²SCAN", "program": "dft", "energy_above_hull_meV_per_atom": 57, "magnetic_order": "none"}, "notes_on_the_results": {"notes": ["By Löwdin's projections in the DFT code, Au's d orbitals hold 9.75 electrons, and dxy + dx²−y² − (dxz + dyz)/2 − dz² is +0.04, with z along the axis of Vzz. These counts move charge from anions to cations, so they compare only between sites with like neighbours, and to about 0.03 electron. A positive imbalance makes Vzz more positive, but uneven p orbitals, which aren't counted, often outweigh it.", "The gradient at Au is less sure than the known error says. Those of linear gold(I) were 11 to 38% too small, and those of square-planar gold(III) up to 1.9 mm/s off, most of all where the measured one is near zero.", "At Sr, a coarser mesh of k-points may change the gradient by up to a quarter, or by 0.04 × 10²¹ V/m² where it is small.", "Where the asymmetry is near 1, Vzz's sign and axis say little."]}, "run_times": {"this_property": ["r²SCAN single point with electric field gradients (5 atoms, 3,840 k-points): 21 s on 16 vCPUs (Intel Xeon).", "r²SCAN single point with electric field gradients on a coarser k-mesh as a check (5 atoms, 1,728 k-points): 76 s on 4 vCPUs (Intel Xeon).", "r²SCAN single point (5 atoms, 768 k-points): 27 s on 4 vCPUs (AMD EPYC).", "Together these used 12 vCPU-minutes."]}}